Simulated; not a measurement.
{"formula": "Ir4Ge5", "space_group": "P-4c2", "property": "orbital make-up of the electronic states", "method": {"name": "r²SCAN, with Löwdin's projections of the states", "program": "our DFT code", "known_error": "In our tests on 61 crystals, our DFT code and VASP agreed within 0.05 eV on a centre and 1 point on a share nine times in ten, but another choice of orbitals often changes a share by 10 to 60% of itself, and typically moves a centre by 0.1 eV, or by 0.3 for an early metal's d and 0.7 for a metal's p."}, "notes": ["Our DFT code projects the states on free atoms' orbitals, made orthogonal by Löwdin's method, and our own script averages over energy, so counts and shares are approximate.", "A shell's centre is the mean energy of the middle 80% of its filled states, over all its element's atoms, and its marks are the means around their 10% and 90% points. Its count includes its share of the bonds, so a formally empty shell has one too.", "Energies are from the valence-band top, and states are counted down to −12 eV, or −17 for Ge 4s and Ge 4p. A shell may have gaps between its marks, so its centre is a mean and needn't be a level. Weight in a distant band can pull a mark far out, and the centre too.", "The shares of the highest filled and the lowest empty state are means over any states that are degenerate with them. Those within 0.3 eV can differ, since a flatter band nearby can outweigh that state.", "The rest of the states lies in shells that aren't named, such as most elements' outer s, or in no orbital, as between the atoms. Most metals' empty p shells aren't projected on, so their neighbours' counts and shares take in part of that weight.", "These states are calculated without spin–orbit coupling, which would split Ir 5d, and could mix or swap the make-up of the band edges.", "The remaining notes are on the crystal's structure and ground state.", "The ground state's band edges weren't searched for again with spin–orbit coupling, so its gap with that may be too wide. The ground state's two gaps alone don't show whether spin–orbit coupling has inverted the bands.", "In an intermetallic compound, boride, carbide or silicide of a transition metal, the gap in r²SCAN can be too wide as well as too narrow."], "caution": "The crystal's structure or ground state is in some doubt; see the notes after the results.", "structure": {"cell": {"a": 5.643, "c": 18.365}, "sites": [["Ir", "2a", 0, 0, 0.25], ["Ir", "2c", 0, 0, 0], ["Ir", "4h", 0.5, 0.5, 0.1361], ["Ir", "4i", 0, 0.5, 0.0557], ["Ir", "4i", 0, 0.5, 0.3237], ["Ge", "4e", 0.3222, 0.3222, 0.25], ["Ge", "8j", 0.1465, 0.2252, 0.6448], ["Ge", "8j", 0.1961, 0.341, 0.4445]], "relaxed_in": "r²SCAN", "starting_structure": "a calculated one from the Materials Project"}, "values": {"filled_shells": {"Ir 5d": {"electrons_per_atom": 8.1, "centre_eV": -3.59, "lower_mark_eV": -6.5, "upper_mark_eV": -1.6}, "Ge 4s": {"electrons_per_atom": 1.4, "centre_eV": -9.42, "lower_mark_eV": -11.8, "upper_mark_eV": -3.9}, "Ge 4p": {"electrons_per_atom": 2.6, "centre_eV": -4.39, "lower_mark_eV": -8.4, "upper_mark_eV": -1.3}}, "shares_within_0.3_eV_of_the_valence_band_top_percent": {"Ge 4p": 52, "Ir 5d": 32, "Ge 4s": 9, "the rest": 7}, "shares_within_0.3_eV_of_the_conduction_band_bottom_percent": {"Ir 5d": 56, "Ge 4p": 26, "Ge 4s": 11, "the rest": 7}, "shares_of_the_highest_filled_state_percent": {"Ge 4p": 51, "Ir 5d": 32, "Ge 4s": 10, "the rest": 6}, "shares_of_the_lowest_empty_state_percent": {"Ir 5d": 69, "Ge 4p": 19, "Ge 4s": 7, "the rest": 5}}, "ground_state": {"method": "r²SCAN", "program": "our DFT code", "energy_above_hull_meV_per_atom": 0, "magnetic_order": "none"}, "notes_on_the_results": {"notes": ["The remaining notes are on the crystal's structure and ground state.", "Learned potentials relaxed some other structures of this formula and put them higher, and DFT didn't calculate them, so one may still be lower."]}, "run_times": {"this_property": ["Our DFT code, r²SCAN single point with density of states (36 atoms, 75 k-points, 300-point k-mesh for the density of states): 2.8 min on 16 vCPUs (AMD EPYC)."]}}